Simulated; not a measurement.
{"formula": "MgVGe", "space_group": "P4/nmm", "property": "electric field gradients and quadrupole couplings", "method": {"name": "r²SCAN", "program": "dft", "known_error": "In our tests on 74 crystals, none a known magnet or with a U, 83 quadrupole couplings lay typically 10% from the measured ones, but small ones can be far off, and in four salts with nearly degenerate d orbitals Fe's Mössbauer splittings were mostly 1.6 to 3 times too large."}, "notes": ["The gradients are for atoms at rest. Vzz is the tensor's principal value of largest size. A coupling is the size of eQVzz/h, for the isotope's tabulated quadrupole moment Q (Stone, IAEA, INDC(NDS)-0833, 2021).", "The gradients are those of the magnetic state, whose order, uneven filling of the orbitals or slight distortion can give a site a gradient or an asymmetry that the structure's symmetry forbids. Where it makes a site's atoms differ, the largest is given. An NQR line leaves out the hyperfine field of that order, which would split it.", "The remaining notes are on the crystal's structure and ground state.", "r²SCAN can give a metal moments that are too large, or that the real one lacks, and can choose the wrong order."], "caution": "Some of these results are doubtful; see the notes after them.", "values": {"sites": {"Mg": {"Vzz_1e21_V_per_m2": -1.48, "asymmetry": 0.06, "isotope": "25Mg", "quadrupole_coupling_size_MHz": 7.13, "highest_NQR_line_MHz": 2.14}, "V": {"Vzz_1e21_V_per_m2": -2.44, "asymmetry": 0.22, "Vzz_axis": "at right angles to c (towards a neighbouring V)", "isotope": "51V", "quadrupole_coupling_size_MHz": 3.07, "highest_NQR_line_MHz": 0.654}, "Ge": {"Vzz_1e21_V_per_m2": -1.76, "asymmetry": 0.58, "isotope": "73Ge", "quadrupole_coupling_size_MHz": 8.36, "highest_NQR_line_MHz": 1.35}}}, "structure": {"origin_choice": 2, "cell": {"a": 3.884, "c": 6.761}, "sites": [["Mg", "2c", 0.25, 0.25, 0.3415], ["V", "2a", 0.75, 0.25, 0], ["Ge", "2c", 0.25, 0.25, 0.7495]], "relaxed_in": "r²SCAN", "starting_structure": "a calculated one from the Alexandria database"}, "ground_state": {"method": "r²SCAN", "program": "dft", "energy_above_hull_meV_per_atom": 62, "magnetic_order": "antiferromagnetic"}, "notes_on_the_results": {"notes": ["By Löwdin's projections, V's d orbitals hold 4.03 electrons, and dxy + dx²−y² − (dxz + dyz)/2 − dz² is −0.14, with z along the axis of Vzz. These counts move charge from anions to cations, so they compare only between sites with like neighbours, and to about 0.03 electron. A positive imbalance makes Vzz more positive, but uneven p orbitals, which aren't counted, often outweigh it.", "At Mg and Ge, a coarser mesh of k-points may change the gradient by up to a quarter, or by 0.04 × 10²¹ V/m² where it is small."]}, "run_times": {"this_property": ["r²SCAN single point with electric field gradients, 2 runs (12 atoms, spin-polarised): 31 s (480 k-points) and 77 s (896 k-points) on 16 vCPUs (AMD EPYC).", "r²SCAN single point (12 atoms, 480 k-points, spin-polarised): 25 s on 16 vCPUs (AMD EPYC).", "Together these used 35 vCPU-minutes."]}}